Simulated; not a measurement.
{"formula": "YAu2Si", "space_group": "Cmcm", "property": "electric field gradients and quadrupole couplings", "method": {"name": "r²SCAN", "program": "dft", "known_error": "These runs use's own PAW data, which differ from the ground state's."}, "notes": ["The gradients are for atoms at rest. Vzz is the tensor's principal value of largest size. A coupling is the size of eQVzz/h, for the isotope's tabulated quadrupole moment Q (Stone, IAEA, INDC(NDS)-0833, 2021).", "Spin–orbit coupling is left out, which can move the gradients at and beside Au. In our tests it moved some heavy elements' by next to nothing, and Bi's in Bi₂Se₃ by over half."], "caution": "Some of these results are doubtful; see the notes after them.", "structure": {"cell": {"a": 4.152, "b": 10.369, "c": 7.067}, "sites": [["Y", "4c", 0, 0.0665, 0.25], ["Au", "8f", 0, 0.3644, 0.0498], ["Si", "4c", 0, 0.7804, 0.25]], "relaxed_in": "r²SCAN", "starting_structure": "a calculated one from the Alexandria database"}, "values": {"sites": {"Y": {"Vzz_1e21_V_per_m2": -1.79, "asymmetry": 0.9}, "Au": {"Vzz_1e21_V_per_m2": -9.31, "asymmetry": 0.94, "Vzz_axis": "at 57° to its shortest bond (to Si)", "isotope": "197Au", "quadrupole_coupling_size_MHz": 123, "highest_NQR_line_MHz": 70.1}, "Si": {"Vzz_1e21_V_per_m2": 2.7, "asymmetry": 0.92}}}, "ground_state": {"method": "r²SCAN", "program": "dft", "energy_above_hull_meV_per_atom": 45, "magnetic_order": "none"}, "notes_on_the_results": {"notes": ["By Löwdin's projections in the DFT code, Au's d orbitals hold 9.58 electrons, and dxy + dx²−y² − (dxz + dyz)/2 − dz² is +0.02, with z along the axis of Vzz. These counts move charge from anions to cations, so they compare only between sites with like neighbours, and to about 0.03 electron. A positive imbalance makes Vzz more positive, but uneven p orbitals, which aren't counted, often outweigh it.", "The gradient at Au is less sure than the known error says. Those of linear gold(I) were 11 to 38% too small, and those of square-planar gold(III) up to 1.9 mm/s off, most of all where the measured one is near zero.", "At Y and Si, a coarser mesh of k-points may change the gradient by up to a quarter, or by 0.04 × 10²¹ V/m² where it is small.", "Where the asymmetry is near 1, Vzz's sign and axis say little.", "The remaining notes are on the crystal's structure and ground state.", "The crystal lies 45 meV per atom above another structure of this formula, one built by analogy with a form of RbAu₂Si, in space group Pnma."]}, "run_times": {"this_property": ["r²SCAN single point with electric field gradients (8 atoms, 2,700 k-points): 3.6 min on 4 vCPUs (Intel Xeon).", "r²SCAN single point with electric field gradients on a coarser k-mesh as a check (8 atoms, 1,344 k-points): 2.4 min on 4 vCPUs (Intel Xeon).", "r²SCAN single point (8 atoms, 576 k-points): 25 s on 4 vCPUs (AMD EPYC).", "Together these used 26 vCPU-minutes."]}}